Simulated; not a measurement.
{"series": "Permittivity and gap: perovskite ATiO₃ with 4 K for A and 4 Nb for Ti in 8 formula units, with its cations in a quasi-random order, stress-free", "what_changes": "A", "about": "These values are gathered from the members' own records, and the series may have further members that aren't given here. A pair of members is compared in the methods that have both. The methods disagree on it if two put it in opposite orders, each by more than any stated margin, and it's otherwise too close to tell if one is within that margin. Signs are counted likewise. A percentage is null where the mean size is within the margin. Agreement between methods doesn't show that they're right.", "quantities": [{"quantity": "1000 over the mean static permittivity", "methods_and_checks": [{"for": ["Ba"], "about": "DFT in VASP at 0 K, in small ordered cells, from structures that the learned potential PET-MAD proposed. Each functional has its own relaxations. A ferroelectric cell's permittivity is that of one frozen domain. So a dopant or strain that makes it more polar can lower it here, and yet raise it at room temperature, by bringing the Curie point nearer. No such permittivity has a check against measurements. Of the checks against measurements that bear on such cells, r²SCAN+rVV10 passed 2 and missed 3, as the members' records say. It missed the check of changes with doping and alloying. A doped cell is one arrangement in one shape of cell, either of which can decide the sign of a change."}, {"for": ["Ca"], "about": "DFT in VASP at 0 K, in small ordered cells, from structures that the learned potential PET-MAD proposed. Each functional has its own relaxations. A ferroelectric cell's permittivity is that of one frozen domain. So a dopant or strain that makes it more polar can lower it here, and yet raise it at room temperature, by bringing the Curie point nearer. No such permittivity has a check against measurements. Of the checks against measurements that bear on such cells, r²SCAN+rVV10 passed 2 and missed 3, as the members' records say. It missed the check of changes with doping and alloying. A doped cell is one arrangement in one shape of cell, either of which can decide the sign of a change. Undoped CaTiO₃'s permittivity in r²SCAN+rVV10 is about 290 to 590 along its axes, against a measured 170 at room temperature (quoted by Železný and others)."}], "members": [{"member": "Ba", "note": "As the cell repeats, its added K and Nb atoms form an endless network of sites under 4 Å apart. By formal charges, its ions' shifts give a polarisation in µC/cm² of 10.5 in r²SCAN+rVV10, 13.3 in PBEsol and 11.2 in the LDA. Its own record lists a doubt.", "r²SCAN+rVV10": 6.0, "PBEsol": 6.6, "LDA": 8.8}, {"member": "Ca", "note": "As the cell repeats, its added K and Nb atoms form an endless network of sites under 4 Å apart. Its own record lists a doubt."}]}, {"quantity": "the permittivity between fields of ±1 MV/cm along the most polarisable axis", "methods_and_checks": ["DFT in VASP at 0 K, in small ordered cells, from structures that the learned potential PET-MAD proposed. Each functional has its own relaxations. Of the checks against measurements that bear on such cells, r²SCAN+rVV10 passed none and missed 1, as the members' records say. A doped cell is one arrangement in one shape of cell, either of which can decide the sign of a change."], "members": [{"member": "Ba", "note": "As the cell repeats, its added K and Nb atoms form an endless network of sites under 4 Å apart. Its own record lists a doubt.", "r²SCAN+rVV10": 110.0, "PBEsol": 111.0, "LDA": 129.0}, {"member": "Ca", "note": "As the cell repeats, its added K and Nb atoms form an endless network of sites under 4 Å apart. Its own record lists a doubt."}]}, {"quantity": "the gap, in eV", "methods_and_checks": ["DFT in VASP at 0 K, in small ordered cells, from structures that the learned potential PET-MAD proposed. Each functional has its own relaxations, but for the hybrids and any G₀W₀, which are on the r²SCAN+rVV10 structures. Of the checks against measurements that bear on such cells, HSE06 passed 1 and missed none, as the members' records say. A doped cell is one arrangement in one shape of cell, either of which can decide the sign of a change."], "members": [{"member": "Ba", "note": "As the cell repeats, its added K and Nb atoms form an endless network of sites under 4 Å apart. Its own record lists a doubt.", "r²SCAN+rVV10": 2.07, "PBEsol": 1.66, "LDA": 1.55, "HSE06": 3.06, "dielectric-dependent hybrid": 3.16}, {"member": "Ca", "note": "As the cell repeats, its added K and Nb atoms form an endless network of sites under 4 Å apart. Its own record lists a doubt.", "r²SCAN+rVV10": 2.35, "PBEsol": 1.94, "LDA": 1.96, "HSE06": 3.36, "dielectric-dependent hybrid": 3.44}], "agreement": {"margin": 0.02, "all methods": {"on_each_member's_sign": {"agree": 2, "disagree": 0}, "on_each_pair's_order": {"agree": 1, "disagree": 0}}, "PBEsol against r²SCAN+rVV10": {"on_each_member's_sign": {"agree": 2, "disagree": 0}, "on_each_pair's_order": {"agree": 1, "disagree": 0}, "mean_difference": -0.41, "mean_absolute_difference_as_percent_of_the_mean_size": 18.6, "mean_absolute_difference_in_changes_between_members_as_percent_of_their_mean_size": 0.0}, "LDA against r²SCAN+rVV10": {"on_each_member's_sign": {"agree": 2, "disagree": 0}, "on_each_pair's_order": {"agree": 1, "disagree": 0}, "mean_difference": -0.455, "mean_absolute_difference_as_percent_of_the_mean_size": 20.6, "mean_absolute_difference_in_changes_between_members_as_percent_of_their_mean_size": 46.4}, "HSE06 against r²SCAN+rVV10": {"on_each_member's_sign": {"agree": 2, "disagree": 0}, "on_each_pair's_order": {"agree": 1, "disagree": 0}, "mean_difference": 1.0, "mean_absolute_difference_as_percent_of_the_mean_size": 45.2}, "dielectric-dependent hybrid against r²SCAN+rVV10": {"on_each_member's_sign": {"agree": 2, "disagree": 0}, "on_each_pair's_order": {"agree": 1, "disagree": 0}, "mean_difference": 1.09, "mean_absolute_difference_as_percent_of_the_mean_size": 49.3, "mean_absolute_difference_in_changes_between_members_as_percent_of_their_mean_size": 0.0}}}]}